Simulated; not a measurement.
{"property": "how strain changes a hop's barrier", "host": "orthorhombic Si2N2O", "formula": "Si2N2O", "defect": "an interstitial Fe", "symbol": "Fe_i", "method": "Plane-wave PAW DFT, in a supercell of 160 sites with one k-point away from Γ, Gaussian smearing of 0.01 eV and no symmetry, at 0 K and without vibrations, dispersion or spin–orbit coupling. The starts are the lowest form and the highest saddle of the lowest path for long-range travel that a search with elastic bands had found in r²SCAN, without strain and with an older build. r²SCAN relaxed the atoms to 0.005 eV/Å without strain, and to 0.01 at each strain of the series. The saddle, to twice those forces, came from a minimum-mode search that tested its curvature and order once but not its ends, and was mostly followed by relaxations across that mode and our own Newton steps along it. HSE06 and PBEsol each moved the atoms again, without strain. Each method has its own lattice and elastic constants, and its cutoff's middle is 570 eV in r²SCAN, 510 eV in HSE06 and 510 eV in PBEsol. Each relaxed cell was searched for lower electronic states, with an open shell's net spin held. A strained one starts from the unstrained structure and magnetic order, so another form may come lower under strain. Dipoles come from the stress less the perfect supercell's, averaged over the defect's own symmetry. Charged formation energies have Kumagai and Oba's correction, with r²SCAN's static permittivity and its slope in the strain. Their dipoles take the band edge's own slope, in place of the program's estimated offset. A barrier is a plain difference of energies.", "known_error": "This kind missed its check against measurements. The main methods missed five measured migration volumes, all small, by 93% of their mean size on average. Only one was in a host with a gap, germanium, where r²SCAN has the right sign but over twice the size. No saddle's anisotropy was checked. A migration volume can depend on the supercell's size, mostly in oxides and Ge. In r²SCAN a larger supercell changed 13 of 77 migration volumes by over 10% and 0.5 Å³, with a median of 19% among those. Ten of them were among the 32 in oxides, and two among the five in Ge.", "definitions": "Strain and stress are positive in tension. The conventional cell's a lies along x and its b in the plane of x and y, and tensors are listed as xx, yy, zz, yz, xz and xy. The elastic dipole is minus the formation energy's slope in the strain, with the atoms' chemical potentials fixed. The relaxation volume is that energy's slope in the pressure, where 1 Å³ is 6.24 meV/GPa. It's the crystal's change of volume at a fixed number of sites. An atom's listed neighbours are only its nearest, and may leave out bonds that are over about a tenth longer. A charged defect's values depend on where its electrons go, and have the Fermi level tied to the valence band's top unless they name the conduction band. Where a strain splits either edge, dipoles and slopes take its mean. The barrier is the saddle's energy over the lowest form's, which needn't lie beside it, and leaves out the defect's formation. The migration dipole is the saddle's less the mean over the lowest form's orientations, and a positive migration volume means that pressure raises the barrier. Under biaxial strain the crystal is a film on the named plane with a free face, and under uniaxial stress a bar along the named direction with free sides, both by linear elasticity.", "notes": ["This charge needn't be the stable one at a given Fermi level.", "Without strain, one such path runs only along one line, or any equivalent one, and the search found none as low that spreads further.", "All the methods share a supercell and k-point that needn't have the host's symmetry. Where an unpaired electron has nearly equal orbitals to choose from, that can pick one or turn the dipole.", "At some strains the program doubted the state or energy of the saddle (changed_orbitals)."], "host_crystal": {"space_group": "Cmc2_1", "a_b_c_Å": {"r²SCAN": [8.885, 5.501, 4.856], "HSE06": [8.887, 5.506, 4.857], "PBEsol": [8.92, 5.517, 4.864]}, "volume_per_atom_Å3": {"r²SCAN": 11.87, "HSE06": 11.88, "PBEsol": 11.97}, "bulk_modulus_GPa": {"r²SCAN": 134, "HSE06": 143, "PBEsol": 123}, "elastic_constants_in_r²SCAN_GPa": {"C11": 322, "C12": 78, "C13": 51, "C22": 245, "C23": 31, "C33": 338, "C44": 144, "C55": 64, "C66": 79}, "band_gap_eV": {"r²SCAN": 5.63, "HSE06": 6.59, "PBEsol": 4.95}, "gap_under_pressure_meV_per_GPa": {"r²SCAN": 66.4, "HSE06": 57.8, "PBEsol": 64.8}}, "lowest_form": {"charge": 2, "net_spin_μB": 4, "structure_in_r²SCAN": {"point_group_within_0.04_Å": "m", "in_words": "One Fe lies between the sites, with 1 O at 2.07 Å, 1 O at 2.23 Å and 2 N at 2.27 Å. The largest moments, in μB, are 3.60 on Fe.", "nearest_atoms_Å": ["Fe 0.00 0.00 0.00", "O 0.00 2.06 0.24", "O 0.00 -0.81 -2.07", "N -1.83 -1.32 -0.26", "N 1.82 -1.33 -0.26"]}, "Bader_charges_and_volumes_in_r²SCAN": "Fe +1.37 e and 11.5 Å³; the perfect host's N -2.41 e and 17.5 Å³; the perfect host's O -1.70 e and 17.9 Å³; the perfect host's Si +3.26 e and 3.0 Å³", "elastic_dipole_eV": {"r²SCAN": [-12.5, -10.1, -8.5, 1.5, 0.0, 0.0], "HSE06": [-11.6, -8.9, -8.3, 1.4, 0.0, 0.0], "PBEsol": [-13.8, -11.1, -8.7, 1.4, 0.0, 0.0]}, "relaxation_volume_Å3": {"r²SCAN": -12.3, "HSE06": -10.5, "PBEsol": -14.4}, "relaxation_volume_with_the_Fermi_level_at_the_conduction_band_Å3": {"r²SCAN": 9.0, "HSE06": 8.0, "PBEsol": 6.4}}, "saddle": {"charge": 2, "net_spin_μB": 4, "structure_in_r²SCAN": {"point_group_within_0.04_Å": "m", "in_words": "One Fe lies between the sites, with 2 O at 1.94 to 1.97 Å. The largest moments, in μB, are 3.58 on Fe.", "nearest_atoms_Å": ["Fe 0.00 0.00 0.00", "O 0.00 1.46 1.27", "O 0.00 -1.67 -1.06"]}, "Bader_charges_and_volumes_in_r²SCAN": "Fe +1.36 e and 12.8 Å³", "elastic_dipole_eV": {"r²SCAN": [-9.1, 3.1, -1.3, 1.6, 0.0, 0.0], "HSE06": [-8.7, 4.3, -0.8, 1.6, 0.0, 0.0], "PBEsol": [-10.2, 1.9, -1.5, 1.2, 0.0, 0.0]}, "relaxation_volume_Å3": {"r²SCAN": -1.8, "HSE06": -0.8, "PBEsol": -3.1}, "relaxation_volume_with_the_Fermi_level_at_the_conduction_band_Å3": {"r²SCAN": 19.5, "HSE06": 17.7, "PBEsol": 17.7}}, "hop": {"largest_moves_between_its_ends": "Fe by (0.0, -1.4, 2.4) Å", "barrier_eV": {"r²SCAN": 0.64, "HSE06": 0.59, "PBEsol": 0.64}, "migration_dipole_eV": {"r²SCAN": [3.4, 13.2, 7.2, 1.6, 0.0, 0.0], "HSE06": [2.8, 13.2, 7.5, 1.6, 0.0, 0.0], "PBEsol": [3.5, 13.0, 7.2, 1.2, 0.0, 0.0]}, "migration_volume_Å3": {"r²SCAN": 10.5, "HSE06": 9.6, "PBEsol": 11.2}, "slopes_of_the_barrier": {"meV_per_%_of_biaxial_strain": {"(0 0 1)": {"r²SCAN": -148, "HSE06": -138, "PBEsol": -147}}, "meV_per_%_of_strain_under_uniaxial_stress": {"[1 0 0]": {"r²SCAN": 15, "HSE06": 26, "PBEsol": 12}}}, "classical_rates_with_an_assumed_prefactor_of_1e13_per_s": {"at_400_°C": {"log10_of_hops_per_s": {"r²SCAN": 8.2, "HSE06": 8.6, "PBEsol": 8.2}, "factor_at_1_GPa_of_pressure": {"r²SCAN": 0.32, "HSE06": 0.35, "PBEsol": 0.3}, "range_of_the_methods_in_decades": 0.4}}}, "agreement_of_the_methods": "Each of the defect's volumes and slopes has 3 methods. Of the 7 that aren't close to zero, they agree on every sign, and their range is a median 27% of the largest size.", "series_in_r²SCAN": {"hydrostatic_pressure": {"volume_change_%": [-1.5, 0.0, 1.5], "pressure_GPa": [1.95, 0.0, -2.08], "lowest_form": {"mean_distance_from_Fe_to_its_2_nearest_O_Å": [2.158, 2.15, 2.139]}, "saddle": {"mean_distance_from_Fe_to_its_2_nearest_O_Å": [1.943, 1.955, 1.97]}, "barrier_eV": [0.78, 0.644, 0.522]}, "biaxial_strain_on_(0 0 1)": {"strain_%": [-2.0, -1.0, 0.0, 1.0, 2.0], "stress_GPa": [-6.44, -3.37, 0.0, 3.68, 7.53], "volume_change_per_unit_strain": 1.76, "lowest_form": {"mean_distance_from_Fe_to_its_2_nearest_O_Å": [2.138, 2.145, 2.15, 2.151, 2.156]}, "saddle": {"mean_distance_from_Fe_to_its_2_nearest_O_Å": [1.927, 1.942, 1.955, 1.969, 1.985]}, "barrier_eV": [0.961, 0.799, 0.644, 0.506, 0.394]}, "uniaxial_stress_along_[1 0 0]": {"strain_%": [-1.0, 0.0, 1.0], "stress_GPa": [-2.91, 0.0, 2.94], "volume_change_per_unit_strain": 0.57, "lowest_form": {"mean_distance_from_Fe_to_its_2_nearest_O_Å": [2.143, 2.15, 2.157]}, "saddle": {"mean_distance_from_Fe_to_its_2_nearest_O_Å": [1.958, 1.955, 1.952]}, "barrier_eV": [0.63, 0.644, 0.662]}}, "run_times": ["r²SCAN relaxation and search for lower states of the perfect supercell, in the DFT code (160 atoms): 101 s on 8 vCPUs (AMD EPYC).", "r²SCAN relaxation and search for lower states, in the DFT code (161 atoms): 287 s on 8 vCPUs (AMD EPYC 9755).", "r²SCAN relaxations and searches for lower states under strain of the perfect supercell, in the DFT code, 3 runs (160 atoms): 156 to 574 s each on 8 vCPUs (AMD EPYC).", "r²SCAN relaxations and searches for lower states under strain, in the DFT code (161 atoms): 1,670 s on 8 vCPUs (AMD EPYC 9755).", "r²SCAN saddle search and search for lower states, in the DFT code (161 atoms): 2,914 s on 8 vCPUs (AMD EPYC 9755).", "r²SCAN saddle searches and searches for lower states under strain, in the DFT code (161 atoms): 7,534 s on 8 vCPUs (AMD EPYC 9755).", "HSE06 relaxation and search for lower states of the perfect supercell, in the DFT code (160 atoms): 24 s on one H200.", "HSE06 relaxation and search for lower states, in the DFT code (161 atoms): 30 s on one H100.", "HSE06 saddle search and search for lower states, in the DFT code (161 atoms): 36 s on one H100.", "PBEsol relaxation and search for lower states of the perfect supercell, in the DFT code (160 atoms): 53 s on 8 vCPUs (AMD EPYC).", "PBEsol relaxation and search for lower states, in the DFT code (161 atoms): 192 s on 8 vCPUs (AMD EPYC 9755).", "PBEsol saddle search and search for lower states, in the DFT code (161 atoms): 1,159 s on 8 vCPUs (AMD EPYC 9755)."]}